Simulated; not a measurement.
{"formula": "MgPd3As2", "space_group": "C2/m", "property": "electric field gradients and quadrupole couplings", "method": {"name": "r²SCAN", "program": "dft", "known_error": "In our tests on 74 crystals, 83 quadrupole couplings of various elements lay typically 10% from the measured ones, and within 25% four times in five, though small ones can be far off."}, "notes": ["The gradients are for atoms at rest. Vzz is the tensor's principal value of largest size. A coupling is the size of eQVzz/h, for the isotope's tabulated quadrupole moment Q (Stone, IAEA, INDC(NDS)-0833, 2021). A site's number counts its element's sites in the structure's order."], "caution": "Some of these results are doubtful; see the notes after them.", "structure": {"cell": {"a": 16.867, "b": 3.815, "c": 10.013, "beta": 106.88}, "sites": [["Mg", "2a", 0, 0, 0], ["Mg", "4i", 0.1644, 0, 0.7094], ["Pd", "2d", 0, 0.5, 0.5], ["Pd", "4i", 0.0467, 0, 0.3178], ["Pd", "4i", 0.2265, 0, 0.3812], ["Pd", "4i", 0.3172, 0, 0.0478], ["Pd", "4i", 0.3967, 0, 0.8326], ["As", "4i", 0.1912, 0, 0.1273], ["As", "4i", 0.3634, 0, 0.5424], ["As", "4i", 0.452, 0, 0.2277]], "relaxed_in": "r²SCAN", "starting_structure": "a calculated one from the Alexandria database"}, "values": {"sites": {"Mg1": {"Vzz_1e21_V_per_m2": 1.94, "asymmetry": 0.38, "isotope": "25Mg", "quadrupole_coupling_size_MHz": 9.35, "highest_NQR_line_MHz": 2.73}, "Mg2": {"Vzz_1e21_V_per_m2": 0.93, "asymmetry": 0.38, "isotope": "25Mg", "quadrupole_coupling_size_MHz": 4.47, "highest_NQR_line_MHz": 1.31}, "Pd1": {"Vzz_1e21_V_per_m2": null}, "Pd2": {"Vzz_1e21_V_per_m2": null}, "Pd3": {"Vzz_1e21_V_per_m2": null}, "Pd4": {"Vzz_1e21_V_per_m2": null}, "Pd5": {"Vzz_1e21_V_per_m2": null}, "As1": {"Vzz_1e21_V_per_m2": -6.05, "asymmetry": 0.69, "Vzz_axis": "at 18° to its shortest bond (to Pd)", "isotope": "75As", "quadrupole_coupling_size_MHz": 45.5, "highest_NQR_line_MHz": 24.5}, "As2": {"Vzz_1e21_V_per_m2": 6.12, "asymmetry": 0.85, "Vzz_axis": "at 48° to its shortest bond (to Pd)", "isotope": "75As", "quadrupole_coupling_size_MHz": 46.0, "highest_NQR_line_MHz": 25.7}, "As3": {"Vzz_1e21_V_per_m2": 6.14, "asymmetry": 0.06, "Vzz_axis": "at 79° to its shortest bond (to Pd)", "isotope": "75As", "quadrupole_coupling_size_MHz": 46.2, "highest_NQR_line_MHz": 23.1}}}, "ground_state": {"method": "r²SCAN", "program": "dft", "energy_above_hull_meV_per_atom": 63, "magnetic_order": "none"}, "notes_on_the_results": {"notes": ["In 10²¹ V/m², Vzz comes out as −1.91 (asymmetry 0.98) at Pd1, +2.79 (asymmetry 0.18) at Pd2, −2.04 (asymmetry 0.97) at Pd3, −5.07 (asymmetry 0.10) at Pd4 and −2.22 (asymmetry 0.42) at Pd5. That isn't given as a value, since it's what is left of large parts that cancel, on which our codes have disagreed.", "By Löwdin's projections, As1's p orbital along the axis of Vzz holds 1.29 electrons, and the two across it 1.25 each on average; As2's p orbital along the axis of Vzz holds 1.24 electrons, and the two across it 1.28 each on average; As3's p orbital along the axis of Vzz holds 1.31 electrons, and the two across it 1.31 each on average. These counts move charge from anions to cations, so they compare only between sites with like neighbours, and to about 0.03 electron. In our tests an imbalance of under 0.2 electron followed the gradient poorly.", "At Mg1 and Mg2, a coarser mesh of k-points may change the gradient by up to a quarter, or by 0.04 × 10²¹ V/m² where it is small.", "Where the asymmetry is near 1, Vzz's sign and axis say little."]}, "run_times": {"this_property": ["r²SCAN single point with electric field gradients, 2 runs (18 atoms): 40 s (375 k-points) and 47 s (768 k-points) on 16 vCPUs (Intel Xeon).", "r²SCAN single point (18 atoms, 375 k-points): 1.9 min on 16 vCPUs (Intel Xeon).", "Together these used 53 vCPU-minutes."]}}